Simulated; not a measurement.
{"property": "core-level binding energies and their shifts (XPS)", "surface": "hydroxylated α-Al₂O₃(0001), with 15.3 bridging OH per nm²", "species": "What this step leaves on the surface.", "step": "First ligand exchange, on hydroxylated α-Al₂O₃(0001), with 15.3 bridging OH per nm²: Sb(OEt)₃ binds at O–H and loses OEt as EtOH", "equation": "O–H* + Sb(OEt)₃ → O–Sb(OEt)₂* + EtOH", "notation": "A star marks what is bound to the surface. OEt is ethoxo.", "molecules": ["Sb(OEt)₃, triethoxoantimony", "EtOH, ethanol"], "structure_from": "r²SCAN+rVV10 in our DFT code relaxed it, after a search with a learned potential. In that functional the step's energy is -0.97 eV, where a negative one is downhill. That doesn't show that the step occurs, and the product may have lower forms.", "series": ["Core levels after a step on several surfaces: Sb(OEt)₃ binds at X–H and loses OEt as EtOH, changing the surface", "Core levels after a step on hydroxylated α-Al₂O₃(0001), with 15.3 bridging OH per nm²: M(OEt)₃ binds at O–H and loses OEt as EtOH, changing the central atom M", "Core levels after a step on hydroxylated α-Al₂O₃(0001), with 15.3 bridging OH per nm²: SbL₃ binds at O–H and loses L as HL, changing the ligand L"], "slab": "The slab was cut from the bulk crystal, with 4 Al–O₃–Al layers, of which the lowest is held. Each outer Al was replaced by three H. Its back is bare and relaxed. Here its cell has 49 Al, 86 O, 30 H, Sb and 4 C in all, on 1.37 nm², which makes 0.73 of the added species per nm².", "definition": "A binding energy is the energy that takes one electron out of that atom's core shell, with the other electrons relaxed and the nuclei held, as in the main line of an X-ray photoelectron spectrum (XPS). It counts from the clean face's vacuum level, with the substrate's own lines held where they are on the clean face, as spectra are aligned in practice. A measured spectrum counts from the sample's Fermi level, and so lies several eV lower, so it's the distances between the lines here, the substrate's included, that compare with one. A shift is this line less the other, so that a positive one is a higher binding energy. Its initial-state part is the change in the depth of the shell's Kohn–Sham level without a hole, and its final-state part is the rest, which is negative where the hole is better screened. Satellites, multiplets and vibrations are left out.", "method": "Plane-wave PAW DFT in VASP 6.6.1, in r²SCAN, HSE06 and PBEsol, all on that one structure, with a cutoff of 450 eV, real-space projectors, Gaussian smearing of 0.05 eV, the Γ point, and the Coulomb kernel cut off across the vacuum. The PAW files are Al_GW, O, H, Sb_d_GW and C. Each energy is the difference of two self-consistent total energies, with and without the hole (ΔSCF). The hole is spherical and has no spin, and the rest of the core is frozen. The runs have no spin. The electron leaves the slab. Our own classical correction turns the thin slab, with a hole in every cell, into a thick solid with one hole. It treats the hole as a charge in a layered dielectric (after Komsa and Pasquarello, Phys. Rev. Lett. 110, 095505, 2013), whose permittivity is the slab's own answer to a field in r²SCAN. With a hole the bands' fillings are held, with few or no empty bands, so VASP's warnings of too few bands and of their order are expected. The energy is minimised until a step gains under 3 meV, or for at most 16 steps (twice, if those still gain over 30), in PBEsol from the ground state's orbitals, and then in each other functional from the last one's. That aims at the state which grows out of the ground state, though where the hole pulls an empty level down, electrons can drift into it. Charges are Bader's, from critic2, and count the hole's own. They're only a rough guide to a shift, since a hole makes its atom's basin swell, and the border between two atoms of one element moves easily. So a species' gain of Bader electrons overstates what the hole draws from the slab, most of all where its atom is bonded to the surface. A bond here is a distance within about 0.4 Å of the sum of two covalent radii.", "scale": "The calculation gives only differences, so each functional is made to match one measured line of each element, which no shift depends on: Sb 3d5/2 at 528.2 eV from the Fermi level in antimony (as given by the X-Ray Data Booklet), with HSE06 made to match r²SCAN on SbH3 gas instead; O 1s at 539.9 eV in H2O gas (as given by Ozaki et al., 2016); C 1s at 290.84 eV in CH4 gas (as given by Wang and Chong, 2025); Al 2p3/2 at 72.7 eV from the Fermi level in aluminium (as given by Preobrajenski et al., 2021), with HSE06 made to match r²SCAN on AlCl3 gas instead. ", "known_errors": "Our lab check was on OH, water and small molecules on oxides, half of them on TiO₂. r²SCAN missed 14 measured shifts between two lines of one element in one sample by 0.30 eV on average, or 11% of their mean size (HSE06 by 0.31 eV and PBEsol by 0.29 eV), and by 1.1 at most, and had the right sign in 14 of the 14 of 0.2 eV or more. It missed 4 distances between lines of unlike elements by 0.34 eV on average, or 0.16% (HSE06 by 0.26 eV and PBEsol by 0.53 eV), and by 0.5 at most. That met our own marks. It had no case like this one, with such a species on this sort of substrate, so these values' errors may be larger. The scale of Sb and Al is set in a metallic crystal, and carries over to other materials less well. On such scales r²SCAN's binding energies of gases were off from measurements by -0.1 to +0.1 eV for Sn, -1.2 to -0.3 eV for Ti, -1.1 to -0.3 eV for Cr, +0.3 to +0.4 eV for Fe and +0.2 to +0.9 eV for Co (at most 0.3%), and no other element was tested. A distance between such a line and another element's has that error too, and shifts between like compounds should be surer. On the molecules by which we chose the PAW files, r²SCAN's shifts differed on average from those of all-electron PySCF, whose whole core relaxes, by 0.01 eV for Sb (0%; 3 molecules; 0.03 eV in the final-state part alone), 0.03 eV for O (2%; 8 molecules; 0.05 eV in the final-state part alone), 0.05 eV for C (1%; 10 molecules; 0.03 eV in the final-state part alone) and 0.15 eV for Al (6%; 6 molecules; 0.09 eV in the final-state part alone). In tests on a few insulators and semiconductors, a line moved by 0.03 eV on average and 0.16 at most with the holes twice as far apart, at the same coverage (21 holes, in PBEsol); by 0.03 eV on average and 0.10 at most with a thicker slab (9 holes, in PBEsol); by 0.01 eV on average and 0.08 at most with a finer k-mesh (15 holes, in PBEsol); by 0.03 eV on average and 0.13 at most with a cutoff of 600 eV and exact projectors (9 holes, in r²SCAN). Between our thin slabs of one compound, the distance of the substrate's own lines from each other varies by up to about 0.4 eV (0.7 in SrTiO₃). No shift of a surface species from a free molecule was checked against measurements, and such a one also has the error of the face's vacuum level. The lines are for this coverage, and include the field of the species in the other cells. In three PBEsol tests outside metals, a quarter of the coverage moved a line by 0.14 to 0.37 eV, or 14 to 27% of the species' change to the vacuum level. A line also depends on its structure: bonds 0.02 Å shorter moved one molecule's Hf 4f by 0.22 eV.", "substrate": {"about": "Its own lines are of a hole on one atom near the clean slab's middle, which is only 4 Å under its outermost atoms, moved by their initial-state shifts to the mean of that element's atoms there.", "binding_energy_eV": {"Al 2p3/2": {"r²SCAN": 77.52, "HSE06": 77.42, "PBEsol": 77.28}, "O 1s": {"r²SCAN": 534.24, "HSE06": 534.16, "PBEsol": 534.34}}, "standard_deviation_of_those_atoms'_levels_in_r²SCAN_eV": {"Al": 0.13, "O": 0.04}, "electronic_permittivity_in_the_slab's_middle_in_r²SCAN": 3.1, "change_of_the_vacuum_level_from_the_clean_face's_in_r²SCAN_eV": 0.21}, "lines": [{"line": "Sb 3d5/2", "atom": "Sb1", "which_is": "Sb in C4H10O2Sb, bonded to 2 O, and to O of the surface", "atoms_like_it_with_itself": 1, "bond_lengths_ang": {"O": [2.01, 2.01], "surface O": [1.94]}, "height_over_the_clean_face's_outermost_heavy_atom_ang": 1.9, "doubt": "Its energy was slow to settle, probably as electrons drifted into a level that the hole pulls down. So every functional's value may include some or all of that transfer, and a measured line may be split, or lie higher. ", "binding_energy_eV": {"r²SCAN": 534.27, "HSE06": 534.41, "PBEsol": 534.2}, "shifts": [{"from": "free Sb(OEt)3's Sb bonded to 3 O", "eV": {"r²SCAN": -1.62, "HSE06": -1.62, "PBEsol": -1.63}, "initial-state_part_in_r²SCAN_eV": -0.7, "final-state_part_in_r²SCAN_eV": -0.92}], "in_r²SCAN": {"bader_charge_without_and_with_the_hole_e": [1.93, 2.29], "species'_gain_of_bader_electrons_with_the_hole": 0.31, "correction_for_the_hole's_images_already_included_eV": 2.44}}, {"line": "O 1s", "atom": "O2", "which_is": "O in C4H10O2Sb, bonded to C and Sb", "atoms_like_it_with_itself": 2, "bond_lengths_ang": {"C": [1.43], "Sb": [2.01]}, "hydrogen_bonds": ["accepted from O, 1.76 Å from the H"], "height_over_the_clean_face's_outermost_heavy_atom_ang": 2.3, "doubt": "Its energy was slow to settle, probably as electrons drifted into a level that the hole pulls down. So every functional's value may include some or all of that transfer, and a measured line may be split, or lie higher. ", "binding_energy_eV": {"r²SCAN": 535.39, "HSE06": 535.35, "PBEsol": 535.56}, "shifts": [{"from": "the substrate's own line", "eV": {"r²SCAN": 1.15, "HSE06": 1.2, "PBEsol": 1.22}, "initial-state_part_in_r²SCAN_eV": 1.22, "final-state_part_in_r²SCAN_eV": -0.07}, {"from": "free Sb(OEt)3's O bonded to C and Sb", "eV": {"r²SCAN": -1.57, "HSE06": -1.59, "PBEsol": -1.54}, "initial-state_part_in_r²SCAN_eV": -0.72, "final-state_part_in_r²SCAN_eV": -0.85}], "in_r²SCAN": {"bader_charge_without_and_with_the_hole_e": [-1.22, -0.72], "species'_gain_of_bader_electrons_with_the_hole": 0.18, "range_of_the_like_atoms'_initial-state_shifts_from_this_one_eV": [0.0, 0.17], "correction_for_the_hole's_images_already_included_eV": 2.5}}, {"line": "C 1s", "atom": "C3", "which_is": "C in C4H10O2Sb, bonded to 2 H, O and C", "atoms_like_it_with_itself": 2, "bond_lengths_ang": {"H": [1.1, 1.1], "O": [1.43], "C": [1.52]}, "height_over_the_clean_face's_outermost_heavy_atom_ang": 3.1, "doubt": "Its energy was slow to settle, probably as electrons drifted into a level that the hole pulls down. So every functional's value may include some or all of that transfer, and a measured line may be split, or lie higher. ", "binding_energy_eV": {"r²SCAN": 290.42, "HSE06": 290.44, "PBEsol": 290.39}, "shifts": [{"from": "free Sb(OEt)3's C bonded to 2 H, O and C", "eV": {"r²SCAN": -1.37, "HSE06": -1.38, "PBEsol": -1.41}, "initial-state_part_in_r²SCAN_eV": -0.63, "final-state_part_in_r²SCAN_eV": -0.74}], "in_r²SCAN": {"bader_charge_without_and_with_the_hole_e": [0.51, -0.56], "species'_gain_of_bader_electrons_with_the_hole": 0.13, "range_of_the_like_atoms'_initial-state_shifts_from_this_one_eV": [0.0, 0.29], "correction_for_the_hole's_images_already_included_eV": 2.6}}, {"line": "C 1s", "atom": "C4", "which_is": "C in C4H10O2Sb, bonded to 3 H and C", "atoms_like_it_with_itself": 2, "bond_lengths_ang": {"H": [1.09, 1.09, 1.09], "C": [1.52]}, "height_over_the_clean_face's_outermost_heavy_atom_ang": 3.4, "doubt": "Its energy was slow to settle, probably as electrons drifted into a level that the hole pulls down. So every functional's value may include some or all of that transfer, and a measured line may be split, or lie higher. ", "binding_energy_eV": {"r²SCAN": 289.26, "HSE06": 289.27, "PBEsol": 289.31}, "shifts": [{"from": "free Sb(OEt)3's C bonded to 3 H and C", "eV": {"r²SCAN": -1.16, "HSE06": -1.16, "PBEsol": -1.15}, "initial-state_part_in_r²SCAN_eV": -0.42, "final-state_part_in_r²SCAN_eV": -0.74}], "in_r²SCAN": {"bader_charge_without_and_with_the_hole_e": [-0.02, -1.1], "species'_gain_of_bader_electrons_with_the_hole": 0.09, "range_of_the_like_atoms'_initial-state_shifts_from_this_one_eV": [0.0, 0.06], "correction_for_the_hole's_images_already_included_eV": 2.65}}, {"line": "O 1s", "atom": "O5", "which_is": "surface O bonded to 2 Al, and to Sb of the species", "atoms_like_it_with_itself": 1, "bond_lengths_ang": {"Al": [1.82, 1.93], "species Sb": [1.94]}, "hydrogen_bonds": ["accepted from O, 2.15 Å from the H"], "height_over_the_clean_face's_outermost_heavy_atom_ang": 0.0, "doubt": "Its energy was slow to settle, probably as electrons drifted into a level that the hole pulls down. So every functional's value may include some or all of that transfer, and a measured line may be split, or lie higher. ", "binding_energy_eV": {"r²SCAN": 534.45, "HSE06": 534.38, "PBEsol": 534.56}, "shifts": [{"from": "the substrate's own line", "eV": {"r²SCAN": 0.2, "HSE06": 0.22, "PBEsol": 0.22}, "initial-state_part_in_r²SCAN_eV": 0.39, "final-state_part_in_r²SCAN_eV": -0.19}], "in_r²SCAN": {"bader_charge_without_and_with_the_hole_e": [-1.45, -0.87], "correction_for_the_hole's_images_already_included_eV": 2.31}}], "agreement_of_the_functionals": {"shifts_whose_sign_they_agree_on": 6, "shifts_whose_sign_they_disagree_on": 0, "their_mean_span": "0.03 eV, or 3% of the shifts' mean size"}, "clean_face's_top_atoms'_binding_energies_in_r²SCAN_eV": ["O bonded to H and 2 Al, 0.0 Å deep: 535.89", "O bonded to 4 Al, 2.2 Å deep: 534.48"], "structure": {"about": "In Å, with z along the outward normal. The atoms with lines are numbered, and the rest of the species and the slab's nearest atoms follow.", "cell_ang": [[12.576, 0.0, 0.0], [-6.288, 10.891, 0.0], [0.0, 0.0, 21.0]], "atoms": ["Sb1 0.00 0.00 0.00", "O2 -0.97 1.70 0.43", "C3 -0.40 2.74 1.24", "C4 -1.50 3.74 1.57", "O5 0.04 0.53 -1.87", "H -1.09 4.57 2.15", "H -2.29 3.26 2.15", "H -1.95 4.13 0.66", "H 0.41 3.22 0.68", "H 0.03 2.33 2.15", "C 4.02 0.56 1.36", "C 2.70 -0.14 1.17", "O 1.78 0.76 0.55", "H 3.89 1.45 1.97", "H 4.45 0.85 0.39", "H 4.73 -0.10 1.87", "H 2.83 -1.04 0.55", "H 2.30 -0.47 2.14", "H -1.52 2.48 -1.05", "Al 1.15 1.65 -2.77", "H 2.68 1.25 -1.00", "Al 0.28 -0.93 -3.11", "H -2.10 0.71 -1.95", "H -0.59 4.87 -1.03", "H 2.41 -0.85 -1.86", "O 5.25 1.60 -1.86", "O -0.87 -1.83 -1.86", "O 1.66 -1.48 -1.85", "O 0.75 3.17 -1.87", "O 1.44 0.19 -4.04", "H 4.93 -1.33 -1.04", "O -0.22 2.11 -4.03", "O 2.69 1.16 -1.96", "O -1.80 2.76 -1.93", "O -1.32 -0.52 -4.02", "H 1.51 3.78 -1.84", "H 3.75 -3.24 -1.00", "H 3.90 3.30 -1.02", "O -2.82 0.06 -1.88", "O -0.89 5.20 -1.88", "O 4.52 -1.05 -1.87", "H -3.01 5.35 -1.83"]}, "run_times": ["the ground state of a slab in VASP, in PBEsol and then r²SCAN and then HSE06, with its answer to a field (170 atoms): 4,991 s on 16 vCPUs (Intel Xeon).", "a core hole of a slab in VASP, in PBEsol and then r²SCAN and then HSE06, 5 runs (170 atoms): 2,625 to 3,159 s each on 16 vCPUs (AMD EPYC, Intel Xeon)."]}